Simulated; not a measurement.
{"formula": "C6H7Br2NO", "space_group": "P2_1/c", "property": "electric field gradients and quadrupole couplings", "method": {"name": "r²SCAN+rVV10", "program": "dft", "known_error": "In our tests on 74 crystals, 83 quadrupole couplings of various elements lay typically 10% from the measured ones, and within 25% four times in five, though small ones can be far off."}, "notes": ["The gradients are for atoms at rest. Vzz is the tensor's principal value of largest size. A coupling is the size of eQVzz/h, for the isotope's tabulated quadrupole moment Q (Stone, IAEA, INDC(NDS)-0833, 2021). A site's number counts its element's sites in the structure's order.", "Our tests had no ²H, and no ¹⁴N in a molecule. Where water or a CH₃, NH₃ or NH₄ group turns, a measured coupling is an average, and can be far smaller.", "The remaining notes are on the crystal's structure and ground state.", "In a crystal of molecules, the gap in r²SCAN+rVV10 was typically 35 to 45% narrower than by G₀W₀ in our tests."], "caution": "Some of these results are doubtful; see the notes after them.", "structure": {"cell": {"a": 14.275, "b": 6.499, "c": 9.327, "beta": 107.98}, "sites": [["C", "4e", 0.071, 0.0857, 0.2746], ["C", "4e", 0.1565, 0.1751, 0.3909], ["C", "4e", 0.2004, 0.6687, 0.0221], ["C", "4e", 0.2334, 0.0072, 0.4438], ["C", "4e", 0.2975, 0.53, 0.8429], ["C", "4e", 0.3396, 0.0732, 0.4911], ["H", "4e", 0.0819, 0.1419, 0.9756], ["H", "4e", 0.1295, 0.7272, 0.9511], ["H", "4e", 0.1844, 0.2022, 0.8341], ["H", "4e", 0.1914, 0.6177, 0.1286], ["H", "4e", 0.253, 0.7052, 0.544], ["H", "4e", 0.284, 0.064, 0.2424], ["H", "4e", 0.3216, 0.6857, 0.8326], ["O", "4e", 0.1303, 0.2506, 0.0146], ["N", "4e", 0.0056, 0.0142, 0.183], ["Br", "4e", 0.3746, 0.1386, 0.9972], ["Br", "4e", 0.4344, 0.5757, 0.1493]], "relaxed_in": "r²SCAN+rVV10", "starting_structure": "a measured one from the Crystallography Open Database"}, "values": {"sites": {"C1": {"Vzz_1e21_V_per_m2": -4.09, "asymmetry": 0.02}, "C2": {"Vzz_1e21_V_per_m2": 2.72, "asymmetry": 0.94}, "C3": {"Vzz_1e21_V_per_m2": 1.28, "asymmetry": 0.18}, "C4": {"Vzz_1e21_V_per_m2": 1.77, "asymmetry": 0.4}, "C5": {"Vzz_1e21_V_per_m2": 1.76, "asymmetry": 0.52}, "C6": {"Vzz_1e21_V_per_m2": -5.27, "asymmetry": 0.36}, "H1": {"Vzz_1e21_V_per_m2": 3.59, "asymmetry": 0.15, "isotope": "2H", "quadrupole_coupling_size_MHz": 0.248, "highest_NQR_line_MHz": 0.195}, "H2": {"Vzz_1e21_V_per_m2": 2.72, "asymmetry": 0.05, "isotope": "2H", "quadrupole_coupling_size_MHz": 0.188, "highest_NQR_line_MHz": 0.143}, "H3": {"Vzz_1e21_V_per_m2": 2.53, "asymmetry": 0.03, "isotope": "2H", "quadrupole_coupling_size_MHz": 0.175, "highest_NQR_line_MHz": 0.132}, "H4": {"Vzz_1e21_V_per_m2": 2.8, "asymmetry": 0.03, "isotope": "2H", "quadrupole_coupling_size_MHz": 0.194, "highest_NQR_line_MHz": 0.147}, "H5": {"Vzz_1e21_V_per_m2": 2.82, "asymmetry": 0.05, "isotope": "2H", "quadrupole_coupling_size_MHz": 0.195, "highest_NQR_line_MHz": 0.148}, "H6": {"Vzz_1e21_V_per_m2": 2.8, "asymmetry": 0.07, "isotope": "2H", "quadrupole_coupling_size_MHz": 0.193, "highest_NQR_line_MHz": 0.148}, "H7": {"Vzz_1e21_V_per_m2": 2.86, "asymmetry": 0.05, "isotope": "2H", "quadrupole_coupling_size_MHz": 0.197, "highest_NQR_line_MHz": 0.151}, "O": {"Vzz_1e21_V_per_m2": -17.3, "asymmetry": 0.96, "isotope": "17O", "quadrupole_coupling_size_MHz": 10.7, "highest_NQR_line_MHz": 2.85}, "N": {"Vzz_1e21_V_per_m2": -7.38, "asymmetry": 0.14, "isotope": "14N", "quadrupole_coupling_size_MHz": 3.65, "highest_NQR_line_MHz": 2.86}, "Br1": {"Vzz_1e21_V_per_m2": 79.4, "asymmetry": 0.05, "Vzz_axis": "towards a neighbouring C", "isotope": "79Br", "quadrupole_coupling_size_MHz": 592, "highest_NQR_line_MHz": 296}, "Br2": {"Vzz_1e21_V_per_m2": 81.3, "asymmetry": 0.04, "Vzz_axis": "towards a neighbouring C", "isotope": "79Br", "quadrupole_coupling_size_MHz": 607, "highest_NQR_line_MHz": 304}}}, "ground_state": {"method": "r²SCAN+rVV10", "program": "dft", "energy_above_hull_meV_per_atom": 399, "magnetic_order": "none"}, "notes_on_the_results": {"notes": ["By Löwdin's projections, Br1's p orbital along the axis of Vzz holds 1.18 electrons, and the two across it 1.95 each on average; Br2's p orbital along the axis of Vzz holds 1.17 electrons, and the two across it 1.95 each on average. These counts move charge from anions to cations, so they compare only between sites with like neighbours, and to about 0.03 electron. In our tests such counts followed large changes of a gradient, but not always those of about 10%.", "Where the asymmetry is near 1, Vzz's sign and axis say little."]}, "run_times": {"this_property": ["r²SCAN+rVV10 single point with electric field gradients (68 atoms, 48 k-points): 23 s on 16 vCPUs (Intel Xeon).", "r²SCAN+rVV10 single point (68 atoms, 48 k-points): 69 s on 16 vCPUs (Intel Xeon).", "Together these used 25 vCPU-minutes."]}}